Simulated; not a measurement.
{"formula": "ZrTa2Ir9", "space_group": "P4/mmm", "property": "Mössbauer parameters", "of": {"nucleus": "193Ir"}, "method": {"name": "r²SCAN", "program": "dft", "known_error": "These runs use's own PAW data, which differ from the ground state's."}, "notes": ["Spin–orbit coupling is left out, which can move the gradients at and beside Ta and Ir. In our tests it moved some heavy elements' by next to nothing, and Bi's in Bi₂Se₃ by over half."], "caution": "Some of these results are doubtful; see the notes after them.", "values": {"sites": {"Ir1": {"isomer_shift_mm_per_s": 0.57, "quadrupole_splitting_mm_per_s": -0.69, "Vzz_1e21_V_per_m2": -4.49, "asymmetry": 0, "Vzz_axis": "along c"}, "Ir2": {"isomer_shift_mm_per_s": 0.46, "quadrupole_splitting_mm_per_s": -0.33, "Vzz_1e21_V_per_m2": -2.16, "asymmetry": 0.12, "Vzz_axis": "at right angles to c"}, "Ir3": {"isomer_shift_mm_per_s": 0.5, "quadrupole_splitting_mm_per_s": -0.33, "Vzz_1e21_V_per_m2": -2.14, "asymmetry": 0, "Vzz_axis": "along c"}, "Ir4": {"isomer_shift_mm_per_s": 0.58, "quadrupole_splitting_mm_per_s": -0.48, "Vzz_1e21_V_per_m2": -3.03, "asymmetry": 0.39, "Vzz_axis": "at right angles to c"}}, "mean_isomer_shift_mm_per_s": 0.53}, "structure": {"cell": {"a": 3.916, "c": 11.759}, "sites": [["Zr", "1a", 0, 0, 0], ["Ta", "2g", 0, 0, 0.3329], ["Ir", "1c", 0.5, 0.5, 0], ["Ir", "2e", 0, 0.5, 0.5], ["Ir", "2h", 0.5, 0.5, 0.3356], ["Ir", "4i", 0, 0.5, 0.1725]], "relaxed_in": "r²SCAN", "starting_structure": "a guess, made by putting other elements into another crystal's structure, and relaxing or resizing it with learned potentials"}, "ground_state": {"method": "r²SCAN", "program": "dft", "energy_above_hull_meV_per_atom": 0, "magnetic_order": "none"}, "notes_on_the_results": {"notes": ["The parameters are for atoms at rest. Velocities are for the γ ray of 73 keV. The splitting has the sign of eQVzz, for the ground level's tabulated quadrupole moment Q of +751 mb (Stone, IAEA, INDC(NDS)-0833, 2021). A site's number counts its element's sites in the structure's order.", "At Ir2, a coarser mesh of k-points changes the quadrupole splitting by 0.02 mm/s.", "At Ir4, a coarser mesh of k-points changes the quadrupole splitting by 0.04 mm/s.", "By Löwdin's projections in the DFT code, Ir1's d orbitals hold 7.94 electrons, and dxy + dx²−y² − (dxz + dyz)/2 − dz² is +0.09, with z along the axis of Vzz; Ir2's d orbitals hold 7.90 electrons, and dxy + dx²−y² − (dxz + dyz)/2 − dz² is +0.04, with z along the axis of Vzz; Ir4's d orbitals hold 7.91 electrons, and dxy + dx²−y² − (dxz + dyz)/2 − dz² is +0.04, with z along the axis of Vzz. These counts move charge from anions to cations, so they compare only between sites with like neighbours, and to about 0.03 electron. A positive imbalance makes Vzz more positive, but uneven p orbitals, which aren't counted, often outweigh it.", "The isomer shift is against Ir metal, from the density at the nucleus by a straight line that is fitted to the measured shifts of 7 sites. So few sites make the known error itself unsure, and five of them are complex ions, which we calculated in salts of our own choice."]}, "run_times": {"this_property": ["r²SCAN single point with electric field gradients (12 atoms, 1,024 k-points): 80 s on 4 vCPUs (Intel Xeon).", "r²SCAN single point with electric field gradients on a coarser k-mesh as a check (12 atoms, 486 k-points): 88 s on 4 vCPUs (Intel Xeon).", "r²SCAN single point (12 atoms, 486 k-points): 33 s on 4 vCPUs (AMD EPYC).", "Together these used 13 vCPU-minutes."]}}